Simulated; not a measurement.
{"formula": "Cs2PbZnBr6", "space_group": "Fm-3m", "property": "refractive index and optical absorption", "method": {"name": "r²SCAN+rVV10 by independent particles, moved to HSE06's gap, without excitons, local fields, phonons or spin–orbit coupling", "program": "dft", "known_error": "In our tests on 54 crystals with direct gaps over 1.2 eV, it missed the refractive index measured below the gap by 3% on average, while Abbe numbers were about a quarter too high, and absorption near the edge was often only half the measured."}, "notes": ["The onsets share the error of HSE06's gap. In our tests on ten halides of Tl or Pb, HSE06 without spin–orbit coupling missed the measured gap by 0.3 eV on average, either way.", "In our tests on five halides of Tl or Pb, HSE06's gap with the coupling was 0.4 to 1.0 eV narrower than the measured one.", "Coordinates of k are in the reciprocal axes of the conventional cell.", "The remaining notes are on the crystal's structure and ground state.", "Without spin–orbit coupling, the gap in r²SCAN+rVV10 of a halide of Tl or Pb is typically about 10% too narrow.", "With spin–orbit coupling a gap in r²SCAN+rVV10 is usually too narrow, so it needn't be nearer the real one than the gap without."], "caution": "Some of these results are doubtful; see the notes after them.", "structure": {"cell": {"a": 11.102}, "sites": [["Cs", "8c", 0.25, 0.25, 0.25], ["Pb", "4a", 0, 0, 0], ["Zn", "4b", 0.5, 0.5, 0.5], ["Br", "24e", 0.2656, 0, 0]], "relaxed_in": "r²SCAN+rVV10", "starting_structure": "a calculated one from the Alexandria database"}, "values": {"refractive_index_at_long_wavelengths": 2.03, "electronic_permittivity": 4.12, "refractive_index_at_589_nm": 2.13, "abbe_number": 12, "onset_of_direct_absorption_at_1_per_μm_eV": 3.43, "onset_above_band_gap_eV": 0.85, "onset_of_direct_absorption_at_10_per_μm_eV": 3.45, "direct_absorption_at_589_nm_per_μm": 0, "efficiency_of_an_ideal_solar_cell_0.5_μm_thick_by_direct_absorption_percent": 1.1}, "ground_state": {"method": "r²SCAN+rVV10", "program": "dft", "energy_above_hull_meV_per_atom": 48, "magnetic_order": "none"}, "notes_on_the_results": {"notes": ["Every transition is moved up by 0.48 eV, which makes the least direct gap 3.43 eV, as in HSE06. The band gap in HSE06 is 2.59 eV, and without phonons nothing is absorbed between the two.", "The transition across r²SCAN+rVV10's least direct gap, at a point near k = (0.65, 0.43, 0.42), is allowed: its Kane energy 2|p|²/m is 2.12 eV, as a mean over polarisations.", "Up to 10 eV, the mean ε₂, smoothed by 0.1 eV, has peaks of 3.4 at 3.8 eV, 5.0 at 5.2 eV, 4.7 at 8.4 eV and 4.0 at 9.3 eV.", "Sunlight (AM1.5G) offers 5.2 mA/cm² above the band gap of 2.59 eV, of which a film 500 nm thick on a mirror, with no reflection at its front, absorbs 0.5 by direct transitions. With only the radiative loss of a perfect absorber with that gap, a film's efficiency would be 1.1%. With so indirect a gap a real film also absorbs with a phonon's help, as silicon does, and could be far more efficient.", "Spin–orbit coupling, which is left out, narrows the least direct gap by 0.25 eV, and may move the onsets by as much."]}, "run_times": {"this_property": ["HSE06 single point with band energies (10 atoms, 3×3×3 k-mesh, bands at 4 k-points): 22 s on 16 vCPUs (Intel Xeon).", "r²SCAN+rVV10 single point with independent-particle optics (10 atoms, 4×4×4 k-mesh, 102 bands, k·p interpolation between the k-points): 45 s on 4 vCPUs (Intel Xeon).", "r²SCAN+rVV10 single point with independent-particle optics (10 atoms, 4×4×4 k-mesh, 1 k-point for the optics, 25 empty bands): 38 s on 4 vCPUs (Intel Xeon).", "Together these used 11 vCPU-minutes."]}}